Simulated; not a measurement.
{"material": "amorphous Ta₃₈Ni₂₆B₂₂W₁₄", "family": "amorphous metals", "design": {"base": "Ta", "second": "Ni", "second_percent": 26, "third": "B", "third_percent": 22, "fourth": "W", "fourth_percent": 14}, "nominal_atomic_percent": {"B": 22.0, "Ni": 26.0, "Ta": 38.0, "W": 14.0}, "method": "One cell of this glass, which learned potentials quenched from the melt and DFT then relaxed. One cell's values scatter about the glass's. So fast a quench leaves more disorder than a real glass has, and the composition may really crystallise or unmix. VASP then calculated the cells in r²SCAN at one k-point, without spin. A cell counts as relaxed if no force is over 0.15 eV/Å. A learned potential proposes how the ions follow a strain, and directions in which it slides are pinned. That can leave one cell's modulus a fifth too high. The moduli are Voigt's averages, an upper bound. Neighbours are counted within the mean of their solid-angle shells (but within 0.4 Å of the sum of their covalent radii for a pair of B or P with B, Si, P or Ge), and their means are over the atoms. The mean bond length is over all those pairs. The check against measurements used each kind of bond's median instead, and not this mean. The formation energy is from the elements' crystals and molecules, whose runs had their own cutoff and k-meshes, with no correction.", "check_against_measurements": {"summary": "Against measurements on amorphous metals, this method's mean error, and its root-mean-square error in a change, were: density 3% high and 9% (31 cases); Young's modulus 9% low and 17% (58 cases, and 2 with no value). Over amorphous materials of all sorts, they were 1% high and 2% for 50 bond lengths, and 1% high and 13% for 53 coordination numbers. No formation energy or thermal conductivity was compared. Magnetisations were compared almost only for alloys rich in Fe, Co and Ni. The spins start parallel, so a dilute alloy can keep a moment here and really be no ferromagnet, as Co₄₅Y₅₅ did, with 0.12 T.", "properties": {"density": {"bar": "missed, with an error in a change of 9%, against a bar of 5.5% and 80% for predicting no change", "least_change_taken_as_resolved": "10%"}, "Young's modulus": {"bar": "missed, with an error in a change of 17% (20% among films), against a bar of 11% and 81% for predicting no change", "least_change_taken_as_resolved": "22%"}}}, "atoms_in_the_cell": {"B": 22, "Ni": 26, "Ta": 38, "W": 14}, "density_g_per_cm3": 14.0, "youngs_modulus_gpa": null, "mean_coordination": 11.56, "mean_bond_length_angstrom": 2.677, "formation_energy_ev_per_atom": -0.148, "bulk_modulus_gpa": null, "shear_modulus_gpa": null, "failures": [], "structure_from_the_learned_potential": {"cubic_cell_side_angstrom": 11.016, "positions_angstrom": {"B": [[4.79, 10.502, 1.678], [5.543, 1.295, 9.926], [0.184, 0.126, 8.102], [0.874, 9.558, 2.646], [1.35, 8.242, 5.928], [9.507, 7.546, 3.995], [8.413, 1.437, 5.277], [5.571, 7.034, 1.88], [9.228, 8.187, 0.264], [5.572, 5.234, 5.305], [7.185, 2.085, 2.243], [3.708, 3.224, 7.807], [5.54, 10.519, 9.459], [6.715, 4.586, 10.727], [3.371, 2.41, 0.539], [9.385, 5.043, 10.824], [2.569, 9.335, 10.707], [10.311, 4.414, 2.553], [9.217, 0.15, 4.3], [2.254, 5.351, 3.191], [8.52, 9.565, 7.985], [1.042, 6.272, 9.951]], "Ni": [[2.052, 1.718, 1.891], [5.212, 3.241, 6.312], [8.202, 9.202, 4.392], [10.777, 1.3, 10.034], [7.737, 9.529, 0.396], [2.891, 3.896, 1.722], [4.716, 1.486, 4.756], [4.253, 10.425, 5.862], [10.748, 7.154, 5.653], [4.537, 10.265, 3.625], [1.666, 2.768, 10.697], [7.473, 5.223, 6.053], [2.796, 7.365, 10.341], [6.212, 0.242, 0.563], [1.468, 10.11, 9.285], [6.565, 2.554, 0.268], [0.131, 3.536, 6.513], [4.603, 4.024, 11.005], [8.749, 10.777, 6.36], [10.958, 0.618, 2.957], [6.715, 1.352, 6.371], [2.369, 9.094, 4.347], [5.92, 8.557, 4.949], [9.853, 5.578, 7.144], [9.846, 1.609, 7.973], [3.808, 2.385, 9.624]], "Ta": [[10.958, 1.196, 5.733], [8.626, 3.008, 9.966], [6.413, 9.807, 6.989], [4.795, 1.793, 2.214], [3.945, 3.977, 4.093], [2.338, 0.568, 4.011], [2.731, 4.75, 9.356], [5.152, 6.209, 9.775], [0.946, 10.955, 0.743], [1.628, 1.905, 8.329], [10.944, 4.264, 9.06], [7.54, 0.6, 8.956], [5.088, 8.738, 0.133], [7.068, 8.365, 9.254], [9.83, 10.019, 9.919], [8.159, 4.181, 1.724], [3.023, 9.02, 1.931], [1.533, 7.205, 7.983], [1.988, 10.428, 6.763], [9.313, 2.411, 3.489], [3.96, 9.047, 8.665], [8.748, 0.905, 0.951], [1.557, 5.407, 5.532], [6.947, 0.373, 3.764], [1.031, 3.337, 3.604], [4.098, 6.851, 3.896], [5.948, 3.506, 8.708], [9.535, 9.356, 2.234], [8.522, 3.221, 6.867], [4.539, 0.946, 7.783], [3.653, 8.008, 6.225], [6.8, 3.316, 4.286], [0.637, 8.17, 0.472], [10.827, 9.568, 4.757], [9.912, 6.971, 9.527], [7.185, 6.565, 3.668], [0.894, 7.202, 3.276], [9.597, 5.146, 4.56]], "W": [[3.384, 6.278, 1.431], [9.647, 6.551, 1.846], [3.678, 0.219, 10.832], [2.615, 2.629, 5.967], [6.358, 8.971, 2.476], [7.866, 5.477, 8.803], [8.406, 7.801, 6.513], [7.425, 6.683, 0.453], [5.973, 6.804, 7.106], [5.609, 4.849, 1.926], [10.65, 2.89, 0.971], [3.87, 5.296, 6.866], [10.629, 9.084, 7.441], [0.772, 5.289, 0.862]]}}, "structure_relaxed_by_dft": {"cubic_cell_side_angstrom": 10.997, "positions_angstrom": {"B": [[4.879, 10.57, 1.613], [5.688, 1.317, 9.759], [0.601, 10.713, 8.899], [0.911, 9.65, 2.723], [1.271, 8.08, 5.96], [9.434, 7.52, 4.014], [8.543, 1.544, 5.233], [5.164, 7.319, 2.033], [9.1, 8.067, 0.445], [5.442, 5.138, 4.948], [7.192, 2.129, 2.168], [3.808, 3.257, 7.908], [5.626, 10.546, 9.301], [6.833, 4.825, 10.365], [3.513, 2.521, 0.558], [9.857, 4.749, 0.433], [2.613, 9.241, 10.823], [10.101, 4.38, 2.28], [9.334, 0.291, 4.182], [2.326, 5.371, 3.016], [8.545, 9.809, 7.831], [1.323, 6.268, 10.225]], "Ni": [[2.107, 1.762, 1.881], [5.197, 3.347, 6.266], [8.014, 9.165, 4.263], [10.51, 1.402, 9.729], [7.689, 9.412, 0.548], [3.066, 3.985, 1.642], [4.82, 1.479, 4.891], [3.925, 10.473, 5.896], [10.638, 7.052, 5.639], [4.566, 10.569, 3.609], [1.784, 2.554, 10.661], [7.554, 4.958, 6.029], [2.947, 7.462, 9.76], [6.244, 0.16, 0.29], [1.074, 8.865, 9.378], [6.61, 2.521, 0.052], [0.46, 3.648, 6.872], [5.027, 4.466, 0.07], [8.579, 10.704, 6.03], [10.98, 0.631, 2.834], [6.831, 1.504, 6.346], [2.375, 9.08, 4.489], [5.525, 8.752, 4.869], [9.85, 5.529, 7.312], [10.134, 0.266, 7.671], [4.175, 2.577, 9.759]], "Ta": [[10.946, 1.503, 5.553], [8.725, 3.384, 9.904], [6.29, 9.894, 6.908], [4.917, 1.852, 2.205], [3.705, 3.69, 4.167], [2.239, 0.581, 4.003], [2.94, 4.703, 9.652], [5.153, 6.442, 9.259], [0.957, 10.917, 0.494], [1.753, 1.668, 8.435], [0.204, 4.249, 9.375], [7.685, 0.79, 8.847], [5.035, 8.829, 0.014], [7.218, 8.484, 9.183], [9.707, 9.842, 10.029], [7.869, 4.305, 1.59], [3.128, 9.112, 2.111], [1.325, 6.702, 7.901], [1.56, 10.319, 6.808], [9.236, 2.417, 3.24], [3.525, 9.674, 8.692], [8.65, 0.938, 0.795], [1.523, 5.334, 5.392], [7.016, 0.474, 3.796], [0.904, 3.421, 3.46], [3.961, 6.791, 4.066], [6.213, 3.548, 8.494], [9.55, 9.43, 2.326], [8.944, 2.936, 7.053], [4.682, 1.103, 7.71], [3.515, 8.008, 6.535], [6.785, 3.322, 4.263], [0.698, 8.096, 0.695], [10.758, 9.573, 4.853], [9.936, 6.669, 9.917], [7.07, 6.639, 3.756], [0.929, 7.223, 3.319], [9.534, 5.074, 4.476]], "W": [[3.249, 6.533, 1.065], [9.488, 6.538, 1.939], [3.696, 0.365, 10.853], [2.63, 2.391, 6.116], [6.254, 9.084, 2.495], [7.698, 5.876, 8.502], [8.264, 7.784, 6.272], [6.902, 6.723, 0.601], [5.909, 6.684, 6.581], [5.22, 5.076, 2.456], [10.684, 2.704, 0.919], [3.71, 5.254, 6.845], [10.297, 8.528, 7.652], [0.898, 5.252, 1.119]]}}, "notes_on_the_results": {"why_null": "Values of youngs_modulus_gpa, bulk_modulus_gpa and shear_modulus_gpa that aren't known to be sound are left out."}, "run_times": ["melt and quench on the learned potential PET-MAD-S 1.6, 6 runs (100 atoms): 3,791 to 5,206 s each on 4 vCPUs (Intel Xeon).", "r²SCAN relaxation in VASP, 6 runs (100 atoms): 606 to 3,082 s each on 16 vCPUs (AMD EPYC, Intel Xeon).", "r²SCAN elastic constants in VASP, 6 runs (100 atoms): 1,368 to 2,023 s each on 16 vCPUs (AMD EPYC, Intel Xeon)."]}